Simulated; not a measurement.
{"formula": "Zr3Rh", "space_group": "P4/mmm", "property": "plasma frequency and Fermi velocity", "method": {"name": "r²SCAN", "program": "The DFT code and BoltzTraP2 26.3.1", "known_error": "In our tests on 28 metals, its plasma frequencies missed the measured ones by 13% in the median and were mostly too high, most of all in the magnets Fe and FeSn, at 1.7 and 2.6 times the measured."}, "notes": ["BoltzTraP2 interpolated the bands from 594 irreducible k-points. The sums over the Fermi surface are at 300 K, without spin–orbit coupling. The plasma frequency is Drude's, unscreened. All electrons are taken to have one mean free path λ, which isn't calculated. Correlations that make electrons heavier are left out."], "structure": {"cell": {"a": 3.316, "c": 7.366}, "sites": [["Zr", "1a", 0, 0, 0], ["Zr", "2h", 0.5, 0.5, 0.282], ["Rh", "1b", 0, 0, 0.5]], "relaxed_in": "r²SCAN", "starting_structure": "a calculated one from the Alexandria database"}, "values": {"plasma_frequency_eV": 4.19, "rms_fermi_velocity_1e5_m_per_s": 3.73, "resistivity_times_mean_free_path_1e-16_ohm_m2": 11.3, "lowest_plasma_frequency_eV": 3.99, "highest_plasma_frequency_eV": 4.29, "resistivity_times_mean_free_path_along_best_axis_1e-16_ohm_m2": 10.9, "resistivity_times_mean_free_path_along_worst_axis_1e-16_ohm_m2": 12.2}, "ground_state": {"method": "r²SCAN", "program": "dft", "energy_above_hull_meV_per_atom": 21, "magnetic_order": "none"}, "notes_on_the_results": {"notes": ["The plasma frequency is 4.29 eV in the ab plane and 3.99 along c, with a root mean square of 4.19. On their own k-mesh, these sums have 0.98 states per eV and atom at the Fermi level.", "The resistivity times λ is 10.9 × 10⁻¹⁶ Ω m² in the ab plane and 12.2 along c, with a harmonic mean of 11.3.", "The remaining notes are on the crystal's structure and ground state.", "The crystal lies 21 meV per atom above another structure of this formula, one built by analogy in space group Cmcm."]}, "run_times": {"this_property": ["r²SCAN single point with band energies, 5 runs (4 atoms, 576 k-points): from 9 s (bands at 105 k-points) to 23 s (bands at 320 k-points) on 4 vCPUs (Intel Xeon), summing to 89 s.", "BoltzTraP2, band interpolation and Boltzmann transport, 3 runs (4 atoms, 6 bands): from 4 s (228 irreducible k-points) to 11 s (594 irreducible k-points) on 4 vCPUs (AMD EPYC), summing to 23 s.", "Together these used 7.5 vCPU-minutes."]}}